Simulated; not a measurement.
{"formula": "Rb2AgCuBr5", "space_group": "Cmc2_1", "property": "relaxed structure and formation energy", "method": {"name": "r²SCAN+U+rVV10 (U = 3 eV on Cu)", "program": "dft", "known_error": "On oxides, oxysalts and halides of mono- and divalent Cu in our tests, each left out of the fit of its elements' energies, it missed measured formation enthalpies by 0.02 eV per atom on average. Its competing phases and elements may have used any of our builds. Put on one zero, their energies agreed within 0.13 meV per atom in nine of ten, but about one magnetic run in fifty ended in another state."}, "notes": ["The hull is built from a list of measured and predicted phases of these elements, in the same method. Most of those were relaxed by a learned potential and then loosely by DFT, which in a few left the potential's cell as it was.", "The energies of the metals with a U, and of O₂, F₂ and Cl₂, each have a shift that is fitted to measured formation enthalpies.", "The states at the Fermi level are averaged over about 0.1 eV.", "A label such as Rb1 counts that element's sites, in the structure's order.", "The formation energy is relative to bcc Rb, fcc Ag, Cu's fitted energy and solid Br₂.", "Our list of phases has no other structure of this formula, so none was compared.", "r²SCAN+U+rVV10 can choose the wrong magnetic order, or give one to a crystal that really has none."], "caution": "Some of these results are doubtful; see the notes after them.", "values": {"formation_energy_eV_per_atom": -1.097, "energy_above_hull_meV_per_atom": 47, "band_gap_eV": 0.0, "states_at_fermi_level_per_eV_per_atom": 0.59, "unenhanced_sommerfeld_coefficient_mJ_per_K2_per_mol_of_atoms": 1.4, "density_g_per_cm3": 4.45, "volume_Å3_per_atom": 30.74, "magnetic_order": "antiferromagnetic", "kind_of_order_is_decided_in_this_method": false, "net_moment_μB_per_formula_unit": 0.0, "dimensions_of_bonding": 3, "is_polar": true, "nearest_neighbours_Å": {"Cu–Br": 2.38, "Ag–Br": 2.74, "Rb–Br": 3.3}, "neighbours": {"Rb1": "8 Br at 3.30 to 4.02 Å [1 more Br at 4.69 Å]", "Rb2": "8 Br (7 at 3.30 to 3.55 and 1 at 4.13 Å) and 2 Cu at 3.94 Å [1 more Br at 4.47 Å]", "Ag": "6 Br (5 at 2.74 to 2.87 and 1 at 3.29 Å) [AgBr₆ octahedron, uneven bonds, angles 79 to 101°]", "Cu": "4 Br (1 at 2.38, 2 at 2.41 and 1 at 2.52 Å) [CuBr₄ tetrahedron, angles 105 to 123°]", "Br1": "2 Cu at 2.41 Å (123° apart), 1 Ag at 3.29 Å and 2 Rb at 4.02 and 4.13 Å", "Br2": "2 Ag at 2.74 Å (101° apart) and 3 Rb (2 at 3.41 and 1 at 3.44 Å)", "Br3": "1 Cu at 2.52 Å, 2 Ag at 2.87 Å and 3 Rb (2 at 3.55 and 1 at 3.63 Å)", "Br4": "1 Ag at 2.75 Å and 4 Rb at 3.30 Å", "Br5": "1 Cu at 2.38 Å and 4 Rb (2 at 3.36 and 2 at 3.38 Å)"}, "shortest_distances_of_other_pairs_Å": {"Ag–Cu": 3.82}, "lowest_mixture_of_other_formulas": [{"formula": "RbAgBr3", "space_group": "P4mm", "share_of_atoms": 0.556, "formation_energy_eV_per_atom": -1.043, "structure_is_from": "the Materials Project"}, {"formula": "RbCu2Br3", "space_group": "Cmcm", "share_of_atoms": 0.222, "formation_energy_eV_per_atom": -1.023, "structure_is_from": "the Materials Project"}, {"formula": "Rb2CuBr3", "space_group": "Pnma", "share_of_atoms": 0.222, "formation_energy_eV_per_atom": -1.514, "structure_is_from": "the Materials Project"}], "energy_above_that_mixture_meV_per_atom": 47}, "structure": {"cell": {"a": 4.247, "b": 19.345, "c": 13.466}, "sites": [["Rb", "4a", 0, 0.1285, 0], ["Rb", "4a", 0, 0.1265, 0.3688], ["Ag", "4a", 0, 0.2084, 0.7004], ["Cu", "4a", 0, 0.4389, 0.0968], ["Br", "4a", 0, 0.0393, 0.6759], ["Br", "4a", 0, 0.3022, 0.3285], ["Br", "4a", 0, 0.3112, 0.0603], ["Br", "4a", 0, 0.3502, 0.6847], ["Br", "4a", 0, 0.4996, 0.9426]], "relaxed_in": "r²SCAN+U+rVV10 (U = 3 eV on Cu)", "before_relaxation": {"source": "a calculated one from the Alexandria database", "space_group": "Cmc2_1", "cell": {"a": 4.201, "b": 21.655, "c": 13.496}, "sites": [["Rb", "4a", 0, 0.1142, 0], ["Rb", "4a", 0, 0.1257, 0.3763], ["Ag", "4a", 0, 0.2188, 0.7261], ["Cu", "4a", 0, 0.4381, 0.1366], ["Br", "4a", 0, 0.0334, 0.7204], ["Br", "4a", 0, 0.2874, 0.3629], ["Br", "4a", 0, 0.3275, 0.1013], ["Br", "4a", 0, 0.3431, 0.6857], ["Br", "4a", 0, 0.487, 0.9747]]}}, "notes_on_the_results": {"notes": ["DFT reaches this structure both by itself and after a learned potential has taken the relaxation's first steps. No distortion of lower symmetry was looked for, except any that an order of spins or orbitals brings, so the crystal may be unstable against one.", "The crystal's relaxation moved far from the starting structure.", "Through its 6 Br, Ag shares edges with 2 Ag and 2 Cu. Through its 4 Br, Cu shares edges with 2 Ag, and corners with 2 Cu (Cu–Br–Cu 123°). That count leaves out Rb.", "The magnetic order is undecided, since the lowest states are too close to rank with confidence.", "Occupations of the d shells' natural orbitals, out of 1 for each spin, with U = 3 eV on Cu: Cu, majority 1.00 × 5 and minority 1.00 × 2, 0.99 × 2, 0.70.", "The electrons with a U may settle in several states, and this is the lowest that a search found in this cell.", "The crystal comes out as a metal with its U, which suits insulators: a U favours moments, and an order of charges or orbitals that would open a gap can be missed."]}, "run_times": {"relaxation_and_ground_state": ["The learned potential PET-MAD, first guess at the structure, which DFT may not use (18 atoms): 20 s on 4 vCPUs (Intel Xeon).", "r²SCAN+U+rVV10 single point, 4 runs (18 atoms, 20 k-points, spin-polarised): 43 to 55 s each on 4 vCPUs (Intel Xeon), summing to 3.2 min.", "r²SCAN+U+rVV10 single point, 24 runs: from 13 s (36 atoms, 6 k-points, spin-polarised, light settings) to 9.8 min (72 atoms, 36 k-points, spin-polarised, light settings) on 16 vCPUs, summing to 31 min.", "r²SCAN+U+rVV10 search for the lowest filling of the orbitals, 3 runs (spin-polarised, light settings): from 2.9 min (36 atoms, 4 k-points) to 8.1 min (18 atoms, 10 k-points) on 4 vCPUs (Intel Xeon), summing to 15 min.", "r²SCAN+U+rVV10 relaxation, 4 runs (18 atoms, spin-polarised): from 33 s (40 k-points, 2 steps) to 1.7 min (80 k-points, 7 steps) on 16 vCPUs (Intel Xeon), summing to 5.4 min.", "r²SCAN+U+rVV10 single point with band energies (36 atoms, 96 k-points, bands at 74 k-points, spin-polarised): 4.9 min on 16 vCPUs (Intel Xeon).", "Together these used 12 vCPU-hours."]}}